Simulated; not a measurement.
{"formula": "MnCoIrSi", "space_group": "F-43m", "property": "relaxed structure and formation energy", "method": {"name": "r²SCAN", "program": "dft", "known_error": "On magnetic metals in our tests, it missed measured formation enthalpies by 0.08 eV per atom and volumes by 2% on average. Its competing phases and elements may have used any of our builds. Put on one zero, their energies agreed within 0.13 meV per atom in nine of ten, but about one magnetic run in fifty ended in another state."}, "notes": ["A learned potential took the relaxation's first steps, and DFT finished it. No distortion of lower symmetry was looked for, except any that an order of spins or orbitals brings, so the crystal may be unstable against one.", "The values with spin–orbit coupling rest on a further run, with no atom moved and the spins started along c. All the others leave it out.", "The hull is built from a list of measured and predicted phases of these elements, in the same method. Most of those were relaxed by a learned potential and then loosely by DFT, which in a few left the potential's cell as it was.", "In our tests the cohesive energies of 22 transition metals missed by 0.4 eV per atom on average, and a compound carries its elements' errors in proportion.", "The states at the Fermi level are averaged over about 0.1 eV.", "r²SCAN puts the magnetic metals Cr, Fe and Co too low in energy beside many of their compounds, so one that has been made can seem unstable, most of all where that element is among its competing phases. In our tests, the formation energies of CoSb, Co₂P, Zr₂Co, HfCo₂, FeGe, FeSi and Cr₃Si lay about 0.1 to 0.2 eV per atom above measured ones, but those of Pt's alloys with Cr or Fe (CrPt₃, FePt, FePt₃ and Fe₃Pt) lay about as far below.", "r²SCAN can give a metal moments that are too large, or that the real one lacks, and can choose the wrong order."], "values": {"formation_energy_eV_per_atom": -0.566, "energy_above_hull_meV_per_atom": 0, "cohesive_energy_eV_per_atom": 5.5, "band_gap_eV": 0.0, "states_at_fermi_level_per_eV_per_atom": 0.22, "unenhanced_sommerfeld_coefficient_mJ_per_K2_per_mol_of_atoms": 0.52, "density_g_per_cm3": 11.22, "volume_Å3_per_atom": 12.36, "magnetic_order": "ferromagnetic", "kind_of_order_is_decided_in_this_method": true, "net_moment_μB_per_formula_unit": 5.0, "formation_energy_with_spin_orbit_eV_per_atom": -0.557, "band_gap_with_spin_orbit_eV": 0.0, "states_at_fermi_level_with_spin_orbit_per_eV_per_atom": 0.23, "dimensions_of_bonding": 3, "is_polar": false, "nearest_neighbours_Å": {"Co–Si": 2.52, "Mn–Co": 2.52, "Mn–Ir": 2.52}, "neighbours": {"Mn": "4 Co at 2.52 Å, 4 Ir at 2.52 Å and 6 Si at 2.91 Å", "Co": "4 Mn at 2.52 Å, 4 Si at 2.52 Å and 6 Ir at 2.91 Å", "Ir": "4 Mn at 2.52 Å, 4 Si at 2.52 Å and 6 Co at 2.91 Å", "Si": "4 Co at 2.52 Å, 4 Ir at 2.52 Å and 6 Mn at 2.91 Å"}, "lowest_mixture_of_other_formulas": [{"formula": "Co2MnSi", "space_group": "Fm-3m", "share_of_atoms": 0.5, "formation_energy_eV_per_atom": -0.49, "structure_is_from": "the Materials Project"}, {"formula": "Ir3Si2", "space_group": "P-3m1", "share_of_atoms": 0.208, "formation_energy_eV_per_atom": -0.68, "structure_is_by_analogy": true}, {"formula": "MnIr", "space_group": "P4/mmm", "share_of_atoms": 0.167, "formation_energy_eV_per_atom": -0.471, "structure_is_by_analogy": true}, {"formula": "MnIrSi", "space_group": "Pnma", "share_of_atoms": 0.125, "formation_energy_eV_per_atom": -0.715, "structure_is_from": "the Materials Project"}], "energy_above_that_mixture_meV_per_atom": -11}, "structure": {"cell": {"a": 5.826}, "sites": [["Mn", "4a", 0, 0, 0], ["Co", "4c", 0.25, 0.25, 0.25], ["Ir", "4d", 0.75, 0.75, 0.75], ["Si", "4b", 0.5, 0.5, 0.5]], "relaxed_in": "r²SCAN", "before_relaxation": {"source": "a calculated one from the Open Quantum Materials Database", "space_group": "F-43m", "cell": {"a": 5.847}, "sites": [["Mn", "4a", 0, 0, 0], ["Co", "4c", 0.25, 0.25, 0.25], ["Ir", "4d", 0.75, 0.75, 0.75], ["Si", "4b", 0.5, 0.5, 0.5]]}}, "notes_on_the_results": {"notes": ["The formation energy is relative to antiferromagnetic δ-Mn (lower in r²SCAN than its usual form), ferromagnetic fcc Co (lower in r²SCAN than its usual form), fcc Ir and diamond Si.", "Another structure of this formula, one from our own calculations in space group P4/nmm, lies 1 meV per atom below the crystal, which counts as a tie, and has nearly the same volume."]}, "run_times": {"relaxation_and_ground_state": ["The learned potential PET-OMat, first guess at the structure, which DFT may not use (4 atoms): 8 s on 4 vCPUs (AMD EPYC).", "r²SCAN single point, 10 runs (spin-polarised): from 7 s (4 atoms, 6×6×6 k-mesh) to 78 s (16 atoms, 216 k-points, light settings) on 4 vCPUs (AMD EPYC), summing to 3.4 min.", "r²SCAN single point, 2 runs (spin-polarised): 11 s (8 atoms, 864 k-points) and 16 s (16 atoms, 216 k-points, light settings) on 16 vCPUs (AMD EPYC).", "r²SCAN relaxation (4 atoms, 9×9×9 k-mesh, spin-polarised, 4 steps): 11 s on 4 vCPUs (AMD EPYC).", "r²SCAN relaxation, 3 runs (spin-polarised): from 10 s (8 atoms, 500 k-points, 5 steps) to 20 s (8 atoms, 392 k-points, 7 steps) on 16 vCPUs (AMD EPYC), summing to 41 s.", "r²SCAN single point with band energies, 2 runs (4 atoms, 16×16×16 k-mesh, spin-polarised): 17 s (bands at 145 k-points) and 17 s (bands at 5 k-points) on 4 vCPUs (AMD EPYC).", "r²SCAN single point with density of states (4 atoms, 14×14×14 k-mesh, spin-polarised): 21 s on 4 vCPUs (AMD EPYC).", "r²SCAN+SOC single point with density of states (4 atoms, 14×14×14 k-mesh): 25 s on 16 vCPUs (AMD EPYC).", "Together these used 43 vCPU-minutes."]}}